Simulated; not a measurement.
{"material": "Pb on InGaP₂(110)", "family": "semiconductors under one contact", "design": {"semiconductor": "InGaP2", "face": "(110)", "contact": "Pb"}, "name": "Pb on InGaP₂(110)", "semiconductor": "InGaP2", "semiconductor_face": "(110)", "contact": "Pb", "contact_structure": "fcc", "contact_space_group": "Fm-3m", "spin": "none, so any magnetic order is left out", "terminating_element": null, "segregated_element": null, "method": "Periodic cells of alternating semiconductor and contact, each with two interfaces and its own orientation of the contact, which takes the strain. The learned potential PET-MAD chose each cell's endings and arrangement. Our DFT code then relaxed all but the semiconductor's middle in r²SCAN (PAW, 480 eV). A barrier joins r²SCAN's Fermi level to the bulk's HSE06 band edges through the electrostatic potential in that middle, with spin–orbit coupling in the valence edge. It and the interface energy are means of the cell's two interfaces. The interface energy is against the bulk semiconductor and the strained contact, whose strain energy is the learned potential's, at the chemical potentials given, which are in the middle of any range that is left free, and against the pure element for any added atoms. That with no reservoir has each cell at the potentials that favour it least, of those that the two crystals allow with the difference between the two mixed elements held as given. A relaxation has settled once its forces are under 0.12 eV/Å and the next step promises under 0.03 eV, or once they are under 0.35 eV/Å and two steps have gained under 0.03 eV.", "check_against_measurements": {"summary": "The calculated electron barriers were compared with 84 published values, for cleanly laid metals and a few silicides on 16 semiconductors, and their difference between two semiconductors under one contact was 0.42 eV off (root mean square), or 0.38 eV without two partly finished cases. Diamond, SiC, GaN and ZnO were then set aside, as their barriers had been 0.6 to 1.2 eV off in separate checks of changing the contact, and on the other eleven it was 0.30 eV off, against 0.58 eV for predicting none, with barriers that were 0.16 eV too low on average, and nearly 0.4 eV on ZnS, ZnTe and CdTe. The difference between two contacts on one III–V crystal was worse than predicting none, and so was that between two nitrides or other such compounds on Si or Ge. On Ge, counting a later comparison, six of the seven contacts that were calculated under 0.35 eV measure 0.49 to 0.60. The ordered alloys, InAs, GaSb, AlSb, AlP, BP, BAs, BeTe, CdSe, the polar faces of CdS, compound contacts on any of these but Si and Ge, hole barriers, interface energies and the effect of changing the face are unchecked.", "properties": {"electron barrier": {"bar": "missed, with an error in a change of 0.42 eV, against a bar of 0.40 and 1.50 for predicting no change, once two partly finished cases are counted", "least_change_taken_as_resolved": "0.45 eV"}}, "failed": {"a barrier's change between two contacts on one III–V crystal": "an error in a change of 0.22 eV, against a bar of 0.40 and 0.17 for predicting no change", "a barrier's change between two nitrides or other such compounds on Si or Ge": "an error in a change of 0.36 eV, against a bar of 0.40 and 0.26 for predicting no change"}}, "notes": ["with one cell, the barrier is that of the arrangement found, and another search could give a different one", "every interface is clean and at 0 K; the search lets the outer 3 to 4 Å of each crystal mix, which for a reactive metal can take up most or all of the contact, as that may be only 11 Å thick", "the search is short and can miss the lowest arrangement, and the barriers have no image lowering or band bending", "the k-mesh is shifted to leave out the zone's centre, so states at a band's very edge aren't sampled; a negative barrier means that the Fermi level lies in the band, and its size is rough", "VASP supplied the band edges' small steps from the k-mesh to the true extrema, and the spin–orbit shift", "the two mixed elements' chemical potentials differ as the energies of formation of InP and GaP do, or as nearly as the contact allows", "InGaP₂ is an ordered crystal, which stands for the alloy with equal parts"], "electron_barrier_eV": 1.05, "hole_barrier_eV": 0.68, "hse06_band_gap_eV": 1.73, "interface_energy_J_per_m2": 0.61, "interface_energy_with_no_reservoir_J_per_m2": 0.61, "values_are": "means over the cells", "cells_without_a_result": 0, "barrier_standard_error_eV": 0.14, "barrier_standard_error_is": "from the 0.14 eV by which such a contact's cells usually scatter", "chemical_potentials_against_the_elements_eV": {"In": -0.35, "Ga": -0.64, "P": -0.35, "Pb": 0.0}, "cells": [{"contact_face": "(110)", "contact_strains_percent": [-1.0, -1.9], "area_angstrom2": 68.6, "formula": "Ga18In21P39Pb34", "electron_barrier_eV": 1.05, "hole_barrier_eV": 0.68, "interface_energy_J_per_m2": 0.61, "k_mesh": [4, 4, 1], "largest_force_eV_per_angstrom": 0.047, "relaxation_settled": true, "thickest_mixed_layer_angstrom": 0.0, "contact_atoms": 34, "contact_atoms_over_3.6_angstrom_from_the_semiconductors": 24, "structure_from_the_learned_potential": {"lattice_angstrom": [[4.002, 5.714, 0.0], [-8.004, 5.714, 0.0], [2.883, -0.004, 42.531]], "species": ["Pb", "Pb", "Pb", "Pb", "Pb", "Pb", "Pb", "Pb", "Pb", "In", "In", "In", "P", "P", "P", "P", "P", "P", "Ga", "Ga", "Ga", "In", "In", "In", "P", "P", "P", "Ga", "P", "Ga", "P", "Ga", "P", "P", "In", "P", "In", "P", "In", "Ga", "P", "Ga", "P", "Ga", "P", "P", "In", "P", "In", "P", "In", "Ga", "P", "Ga", "P", "Ga", "P", "P", "In", "P", "In", "P", "In", "Ga", "P", "Ga", "P", "Ga", "P", "P", "P", "P", "In", "In", "In", "Ga", "Ga", "Ga", "P", "P", "P", "P", "P", "P", "In", "In", "In", "Pb", "Pb", "Pb", "Pb", "Pb", "Pb", "Pb", "Pb", "Pb", "Pb", "Pb", "Pb", "Pb", "Pb", "Pb", "Pb", "Pb", "Pb", "Pb", "Pb", "Pb", "Pb", "Pb", "Pb", "Pb"], "cartesian_positions_angstrom": [[-5.785, 6.977, -17.063], [-3.898, 9.953, -16.868], [-1.886, 4.615, -16.491], [-1.0, 9.474, -15.453], [1.218, 3.981, -15.31], [1.916, 7.396, -14.997], [-7.386, 6.064, -13.997], [-0.806, 6.25, -13.894], [-4.085, 6.386, -13.88], [-1.987, 2.83, -12.176], [-6.021, 8.514, -12.204], [-1.93, 8.547, -12.011], [-3.975, 10.066, -11.966], [-0.012, 4.433, -11.964], [-3.968, 4.454, -11.95], [2.008, 7.016, -10.094], [-6.008, 7.037, -10.064], [-1.983, 7.003, -9.987], [-3.994, 11.407, -9.993], [0.018, 5.685, -9.958], [-4.005, 5.715, -9.951], [-1.995, 2.833, -8.052], [-5.999, 8.558, -8.032], [-1.999, 8.582, -8.004], [-4.004, 10.123, -7.99], [-3.992, 4.402, -7.978], [0.005, 4.391, -7.975], [-4.002, 5.714, -6.003], [-2.001, 7.021, -6.003], [4.002, 5.714, -6.003], [-6.003, 7.021, -6.003], [0.0, 5.714, -6.003], [2.001, 7.021, -6.003], [-4.002, 4.406, -4.002], [-2.001, 8.57, -4.002], [-4.002, 10.119, -4.002], [2.001, 2.857, -4.002], [0.0, 4.406, -4.002], [-2.001, 2.857, -4.002], [-4.002, 5.714, -2.001], [-2.001, 7.021, -2.001], [4.002, 5.714, -2.001], [-6.003, 7.021, -2.001], [0.0, 5.714, -2.001], [2.001, 7.021, -2.001], [-4.002, 4.406, 0.0], [-2.001, 8.57, 0.0], [-4.002, 10.119, 0.0], [2.001, 2.857, 0.0], [0.0, 4.406, 0.0], [-2.001, 2.857, 0.0], [-4.002, 5.714, 2.001], [-2.001, 7.021, 2.001], [4.002, 5.714, 2.001], [-6.003, 7.021, 2.001], [0.0, 5.714, 2.001], [2.001, 7.021, 2.001], [-4.002, 4.406, 4.002], [-2.001, 8.57, 4.002], [-4.002, 10.119, 4.002], [2.001, 2.857, 4.002], [0.0, 4.406, 4.002], [-2.001, 2.857, 4.002], [-4.002, 5.714, 6.003], [-2.001, 7.021, 6.003], [4.002, 5.714, 6.003], [-6.003, 7.021, 6.003], [0.0, 5.714, 6.003], [2.001, 7.021, 6.003], [-0.003, 4.383, 7.968], [-4.0, 4.397, 7.974], [-4.014, 10.119, 7.986], [-2.009, 8.58, 8.004], [-6.007, 8.551, 8.037], [-2.004, 2.825, 8.059], [0.004, 5.675, 9.95], [-4.018, 5.702, 9.953], [-4.014, 11.395, 9.994], [-1.998, 6.992, 9.978], [-6.022, 7.022, 10.066], [1.991, 7.005, 10.1], [-0.046, 4.413, 11.949], [-3.983, 4.438, 11.949], [-3.998, 10.054, 11.966], [-1.953, 8.539, 11.995], [-6.046, 8.508, 12.197], [-2.014, 2.798, 12.206], [-0.795, 6.269, 13.859], [-4.08, 6.345, 13.902], [-7.382, 6.071, 13.985], [1.915, 7.369, 15.047], [1.11, 3.916, 15.28], [-1.096, 9.434, 15.467], [-1.99, 4.65, 16.396], [-4.023, 9.999, 16.845], [-5.903, 6.996, 17.079], [-1.072, 1.447, 18.404], [-4.871, 4.209, 18.705], [0.892, 4.292, 18.575], [-2.836, 7.153, 18.435], [-3.978, 9.999, 20.246], [0.042, 7.094, 20.484], [-5.978, 7.16, 20.378], [-1.98, 4.267, 20.326], [-3.013, 7.154, 22.128], [1.06, 4.226, 22.19], [-5.02, 4.314, 22.263], [-0.904, 1.357, 22.092], [-1.884, 4.196, 23.818], [-6.095, 7.186, 24.316], [0.115, 7.146, 23.967], [-4.088, 10.006, 23.939]]}, "structure_relaxed_in_r2scan": {"lattice_angstrom": [[4.002, 5.714, 0.0], [-8.004, 5.714, 0.0], [2.938, 0.043, 42.767]], "species": ["Pb", "Pb", "Pb", "Pb", "Pb", "Pb", "Pb", "Pb", "Pb", "In", "In", "In", "P", "P", "P", "P", "P", "P", "Ga", "Ga", "Ga", "In", "In", "In", "P", "P", "P", "Ga", "P", "Ga", "P", "Ga", "P", "P", "In", "P", "In", "P", "In", "Ga", "P", "Ga", "P", "Ga", "P", "P", "In", "P", "In", "P", "In", "Ga", "P", "Ga", "P", "Ga", "P", "P", "In", "P", "In", "P", "In", "Ga", "P", "Ga", "P", "Ga", "P", "P", "P", "P", "In", "In", "In", "Ga", "Ga", "Ga", "P", "P", "P", "P", "P", "P", "In", "In", "In", "Pb", "Pb", "Pb", "Pb", "Pb", "Pb", "Pb", "Pb", "Pb", "Pb", "Pb", "Pb", "Pb", "Pb", "Pb", "Pb", "Pb", "Pb", "Pb", "Pb", "Pb", "Pb", "Pb", "Pb", "Pb"], "cartesian_positions_angstrom": [[-5.657, 6.915, -16.998], [-3.985, 9.85, -16.954], [-1.89, 4.671, -16.5], [-1.149, 9.574, -15.458], [1.15, 3.934, -15.366], [2.074, 7.373, -15.039], [-7.274, 6.106, -13.972], [-0.67, 6.283, -13.897], [-3.984, 6.393, -13.836], [-2.001, 2.812, -12.155], [-6.032, 8.524, -12.192], [-1.983, 8.545, -12.004], [-4.002, 10.077, -11.974], [-0.031, 4.419, -11.954], [-3.986, 4.416, -11.946], [1.998, 6.994, -10.081], [-6.014, 7.029, -10.066], [-1.997, 6.994, -9.985], [-3.997, 11.395, -9.988], [-0.002, 5.676, -9.952], [-4.014, 5.7, -9.952], [-2.002, 2.827, -8.051], [-6.005, 8.551, -8.033], [-2.007, 8.573, -8.004], [-4.01, 10.116, -7.986], [-3.999, 4.394, -7.978], [-0.001, 4.385, -7.972], [-4.002, 5.714, -6.003], [-2.001, 7.021, -6.003], [4.002, 5.714, -6.003], [-6.003, 7.021, -6.003], [0.0, 5.714, -6.003], [2.001, 7.021, -6.003], [-4.002, 4.406, -4.002], [-2.001, 8.57, -4.002], [-4.002, 10.119, -4.002], [2.001, 2.857, -4.002], [0.0, 4.406, -4.002], [-2.001, 2.857, -4.002], [-4.002, 5.714, -2.001], [-2.001, 7.021, -2.001], [4.002, 5.714, -2.001], [-6.003, 7.021, -2.001], [0.0, 5.714, -2.001], [2.001, 7.021, -2.001], [-4.002, 4.406, 0.0], [-2.001, 8.57, 0.0], [-4.002, 10.119, 0.0], [2.001, 2.857, 0.0], [0.0, 4.406, 0.0], [-2.001, 2.857, 0.0], [-4.002, 5.714, 2.001], [-2.001, 7.021, 2.001], [4.002, 5.714, 2.001], [-6.003, 7.021, 2.001], [0.0, 5.714, 2.001], [2.001, 7.021, 2.001], [-4.002, 4.406, 4.002], [-2.001, 8.57, 4.002], [-4.002, 10.119, 4.002], [2.001, 2.857, 4.002], [0.0, 4.406, 4.002], [-2.001, 2.857, 4.002], [-4.002, 5.714, 6.003], [-2.001, 7.021, 6.003], [4.002, 5.714, 6.003], [-6.003, 7.021, 6.003], [0.0, 5.714, 6.003], [2.001, 7.021, 6.003], [-0.002, 4.381, 7.963], [-3.998, 4.393, 7.977], [-4.015, 10.116, 7.98], [-2.01, 8.579, 7.994], [-6.006, 8.548, 8.03], [-2.003, 2.824, 8.054], [0.0, 5.679, 9.932], [-4.018, 5.703, 9.949], [-4.004, 11.399, 9.976], [-1.999, 6.992, 9.966], [-6.018, 7.029, 10.063], [1.994, 6.999, 10.087], [-0.051, 4.418, 11.922], [-3.976, 4.419, 11.944], [-4.008, 10.066, 11.952], [-1.974, 8.564, 11.956], [-6.048, 8.536, 12.182], [-2.004, 2.79, 12.194], [-0.675, 6.311, 13.828], [-4.002, 6.399, 13.841], [-7.334, 6.152, 13.908], [2.031, 7.375, 15.104], [1.023, 3.875, 15.336], [-1.278, 9.474, 15.372], [-2.098, 4.769, 16.318], [-4.127, 9.936, 16.866], [-5.751, 6.867, 16.904], [-1.178, 1.434, 18.519], [-4.683, 4.139, 18.535], [0.766, 4.192, 18.572], [-2.808, 7.238, 18.469], [-3.985, 10.048, 20.17], [-0.044, 7.019, 20.565], [-5.851, 7.09, 20.351], [-1.986, 4.191, 20.502], [-3.018, 7.204, 22.396], [1.089, 4.11, 22.222], [-4.993, 4.357, 22.458], [-0.877, 1.274, 22.119], [-1.824, 4.216, 24.047], [-6.253, 7.244, 24.421], [0.176, 7.169, 24.031], [-4.15, 9.984, 24.182]]}}], "run_times": ["structure search with the learned potential PET-MAD (112 atoms): 393 s on 16 vCPUs (Intel Xeon).", "r²SCAN relaxation in our DFT code (112 atoms): 103 s on 16 vCPUs (AMD EPYC).", "r²SCAN single point in our DFT code (112 atoms): 862 s on 16 vCPUs (AMD EPYC)."]}